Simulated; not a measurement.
{"formula": "PbYb2AlF9", "space_group": "P-1", "property": "relaxed structure and formation energy", "method": {"name": "r²SCAN", "program": "dft", "known_error": "On oxides and halides in our tests, it missed measured formation enthalpies by 0.07 eV per atom and volumes by 1% on average. Its competing phases and elements may have used any of our builds. Put on one zero, their energies agreed within 0.13 meV per atom in nine of ten, but about one magnetic run in fifty ended in another state."}, "notes": ["A learned potential took the relaxation's first steps, and DFT finished it. No distortion of lower symmetry was looked for, except any that an order of spins or orbitals brings, so the crystal may be unstable against one.", "The values with spin–orbit coupling rest on a further run, with no atom moved and the spins started along c. All the others leave it out.", "The hull is built from a list of measured and predicted phases of these elements, in the same method. Most of those were relaxed by a learned potential and then loosely by DFT, which in a few left the potential's cell as it was.", "Without spin–orbit coupling, which lowers free atoms of Tl, Pb, Bi and Po, the cohesive energy is too high.", "The states at the Fermi level are averaged over about 0.1 eV.", "A label such as Yb1 counts that element's sites, in the structure's order.", "The formation energy is relative to fcc Pb, fcc Yb, fcc Al and F₂ molecules.", "r²SCAN binds trivalent Yb too weakly, by about 0.6 eV for each Yb atom beyond its usual error, and divalent YbCl₂ by 0.4, in our tests against measurement. It also puts Yb's filled 4f levels too high, which narrows the gap of a compound of divalent Yb or closes it.", "r²SCAN can give a metal moments that are too large, or that the real one lacks, and can choose the wrong order."], "caution": "Some of these results are doubtful; see the notes after them.", "structure": {"cell": {"a": 5.412, "b": 5.481, "c": 12.782, "alpha": 93.61, "beta": 102.46, "gamma": 88.29}, "sites": [["Pb", "2i", 0.2946, 0.312, 0.43], ["Yb", "2i", 0.0625, 0.7867, 0.1067], ["Yb", "2i", 0.428, 0.7152, 0.8676], ["Al", "2i", 0.2674, 0.281, 0.6976], ["F", "2i", 0.0092, 0.3098, 0.5878], ["F", "2i", 0.0812, 0.4642, 0.7843], ["F", "2i", 0.2344, 0.1447, 0.1713], ["F", "2i", 0.2497, 0.4659, 1.0004], ["F", "2i", 0.177, 0.0252, 0.7638], ["F", "2i", 0.2426, 0.9555, 0.9786], ["F", "2i", 0.3872, 0.5808, 0.6814], ["F", "2i", 0.4684, 0.6933, 0.1808], ["F", "2i", 0.4438, 0.1111, 0.6173]], "relaxed_in": "r²SCAN", "before_relaxation": {"source": "a guess, made by putting other elements into another crystal's structure, and relaxing or resizing it with learned potentials", "space_group": "P-1", "cell": {"a": 5.415, "b": 5.418, "c": 12.307, "alpha": 91.66, "beta": 100.84, "gamma": 91.78}, "sites": [["Pb", "2i", 0.2261, 0.2213, 0.3984], ["Yb", "2i", 0.0489, 0.7672, 0.1158], ["Yb", "2i", 0.4612, 0.7392, 0.8836], ["Al", "2i", 0.3014, 0.2893, 0.6826], ["F", "2i", 0.0066, 0.1981, 0.5967], ["F", "2i", 0.1377, 0.4966, 0.7669], ["F", "2i", 0.2303, 0.1239, 0.2064], ["F", "2i", 0.2479, 0.4919, 0.9994], ["F", "2i", 0.2502, 0.0526, 0.7792], ["F", "2i", 0.2513, 0.9859, 0.9951], ["F", "2i", 0.3545, 0.5419, 0.5985], ["F", "2i", 0.4129, 0.6142, 0.2194], ["F", "2i", 0.4627, 0.0879, 0.6035]]}}, "values": {"formation_energy_eV_per_atom": -3.68, "energy_above_hull_meV_per_atom": 48, "cohesive_energy_eV_per_atom": 5.09, "band_gap_eV": 0.0, "states_at_fermi_level_per_eV_per_atom": 0.99, "unenhanced_sommerfeld_coefficient_mJ_per_K2_per_mol_of_atoms": 2.34, "density_g_per_cm3": 6.75, "volume_Å3_per_atom": 14.21, "magnetic_order": "ferromagnetic", "kind_of_order_is_decided_in_this_method": false, "net_moment_μB_per_formula_unit": 0.64, "formation_energy_with_spin_orbit_eV_per_atom": -3.676, "band_gap_with_spin_orbit_eV": 0.0, "states_at_fermi_level_with_spin_orbit_per_eV_per_atom": 1.02, "dimensions_of_bonding": 3, "is_polar": false, "nearest_neighbours_Å": {"Al–F": 1.76, "Yb–F": 2.17, "Pb–F": 2.56}, "neighbours": {"Pb": "5 F at 2.56 to 2.79 Å and 1 Pb at 3.24 Å [3 more F at 3.32 to 3.39 Å]", "Yb1": "8 F at 2.23 to 2.48 Å", "Yb2": "8 F at 2.17 to 2.60 Å [1 more F at 2.92 Å]", "Al": "6 F at 1.76 to 1.88 Å [AlF₆ octahedron, angles 80 to 103°]", "F1 and F9": "1 Al at 1.76 Å and 2 Pb at 2.60 to 2.79 Å", "F2, F5 and F8": "1 Al at 1.81 to 1.88 Å and 2 Yb at 2.25 to 2.47 Å", "F3": "2 Yb at 2.17 and 2.23 Å (124° apart)", "F4": "4 Yb at 2.36 to 2.60 Å", "F6": "3 Yb (1 at 2.25, 1 at 2.28 and 1 at 2.33 Å)", "F7": "1 Al at 1.82 Å, 1 Yb at 2.41 Å and 1 Pb at 2.56 Å"}, "shortest_distances_of_other_pairs_Å": {"Yb–Al": 3.13, "Pb–Al": 3.47, "Yb–Yb": 3.64}, "lowest_mixture_of_other_formulas": [{"formula": "YbF3", "space_group": "Pnma", "share_of_atoms": 0.615, "formation_energy_eV_per_atom": -4.123, "structure_is_from": "the Materials Project"}, {"formula": "AlF3", "space_group": "R-3c", "share_of_atoms": 0.308, "formation_energy_eV_per_atom": -3.87, "structure_is_from": "the Materials Project"}, {"formula": "Pb", "share_of_atoms": 0.077}], "energy_above_that_mixture_meV_per_atom": 48}, "notes_on_the_results": {"notes": ["The crystal's relaxation moved far from the starting structure.", "Through its 5 F, Pb shares edges with 2 Pb and 1 Al, and corners with 1 Yb and 3 Al. Through its 8 F, Yb1 shares edges with 6 Yb and 1 Al, and corners with 2 Yb and 1 Al. Through its 8 F, Yb2 shares a face with 1 Al, edges with 5 Yb, and corners with 1 Pb, 2 Yb and 1 Al. Through its 6 F, Al shares a face with 1 Yb, edges with 1 Pb and 1 Yb, and corners with 3 Pb and 2 Yb.", "Another structure of this formula, one built by analogy with a form of Ca₂PbAlF₉, in space group P-1 too but with its atoms arranged differently, lies 25 meV per atom above the crystal.", "The magnetic order is undecided, since the lowest states are too close to rank with confidence.", "Its Fermi level lies less than 0.1 eV below a gap of about 0.9 eV, with 2 holes between them for every 26 atoms.", "With an open 4f shell on Yb, the crystal may really have a gap: in our tests r²SCAN left none in NaYbS₂, to which HSE06 gave 2.2 eV."]}, "run_times": {"relaxation_and_ground_state": ["The learned potential PET-MAD, first guess at the structure, which DFT may not use (26 atoms): 17 s on 4 vCPUs (AMD EPYC).", "r²SCAN single point, 42 runs: from 12 s (26 atoms, 60 k-points, light settings) to 2.1 min (52 atoms, 30 k-points, spin-polarised, light settings) on 16 vCPUs (Intel Xeon), summing to 31 min.", "r²SCAN relaxation, 7 runs (spin-polarised): from 2.7 min (26 atoms, 270 k-points, 2 steps) to 7.4 min (26 atoms, 288 k-points, 2 steps) on 16 vCPUs (Intel Xeon), summing to 37 min.", "r²SCAN single point with band energies, 2 runs (26 atoms, 288 k-points, spin-polarised): 2.6 min (bands at 22 k-points) and 4.5 min (bands at 292 k-points) on 16 vCPUs (Intel Xeon).", "r²SCAN single point with density of states (26 atoms, 60 k-points, 480-point k-mesh for the density of states, spin-polarised): 62 s on 16 vCPUs (Intel Xeon).", "r²SCAN+SOC single point with density of states (26 atoms, 60 k-points, 480-point k-mesh for the density of states): 7.6 min on 16 vCPUs (Intel Xeon).", "Together these used 22 vCPU-hours."]}}